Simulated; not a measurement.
{"formula": "Sr2PdCmO6", "space_group": "P2_1/c", "property": "electric field gradients and quadrupole couplings", "method": {"name": "r²SCAN", "program": "dft", "known_error": "In our tests on 74 crystals, none a known magnet or with a U, 83 quadrupole couplings lay typically 10% from the measured ones, but small ones can be far off, and in four salts with nearly degenerate d orbitals Fe's Mössbauer splittings were mostly 1.6 to 3 times too large."}, "notes": ["The gradients are for atoms at rest. Vzz is the tensor's principal value of largest size. A coupling is the size of eQVzz/h, for the isotope's tabulated quadrupole moment Q (Stone, IAEA, INDC(NDS)-0833, 2021). A site's number counts its element's sites in the structure's order.", "Spin–orbit coupling is left out, which can move the gradients at and beside Cm. In our tests it moved some heavy elements' by next to nothing, and Bi's in Bi₂Se₃ by over half.", "The gradients are those of the magnetic state, whose order, uneven filling of the orbitals or slight distortion can give a site a gradient or an asymmetry that the structure's symmetry forbids. Where it makes a site's atoms differ, the largest is given. An NQR line leaves out the hyperfine field of that order, which would split it.", "The remaining notes are on the crystal's structure and ground state.", "Nearly all the compounds of Cm from which the hull is built are copies of like elements' compounds, so a missing competing phase is likelier than usual.", "Without a U, r²SCAN can turn an insulating oxide or halide with moments into a metal.", "r²SCAN can choose the wrong magnetic order in a metal."], "caution": "Some of these results are doubtful; see the notes after them.", "values": {"sites": {"Sr": {"Vzz_1e21_V_per_m2": -4.31, "asymmetry": 0.49, "isotope": "87Sr", "quadrupole_coupling_size_MHz": 31.8, "highest_NQR_line_MHz": 5.2}, "Pd": {"Vzz_1e21_V_per_m2": null}, "Cm": {"Vzz_1e21_V_per_m2": null}, "O1": {"Vzz_1e21_V_per_m2": 11.4, "asymmetry": 0.14, "Vzz_axis": "towards a neighbouring Pd", "isotope": "17O", "quadrupole_coupling_size_MHz": 7.05, "highest_NQR_line_MHz": 2.11}, "O2": {"Vzz_1e21_V_per_m2": 11.4, "asymmetry": 0.09, "Vzz_axis": "towards a neighbouring Pd", "isotope": "17O", "quadrupole_coupling_size_MHz": 7.07, "highest_NQR_line_MHz": 2.12}, "O3": {"Vzz_1e21_V_per_m2": 11.4, "asymmetry": 0.11, "Vzz_axis": "towards a neighbouring Pd", "isotope": "17O", "quadrupole_coupling_size_MHz": 7.07, "highest_NQR_line_MHz": 2.12}}}, "structure": {"cell": {"a": 5.839, "b": 5.831, "c": 9.952, "beta": 125.1}, "sites": [["Sr", "4e", 0.2384, 0.0334, 0.7472], ["Pd", "2a", 0, 0, 0], ["Cm", "2d", 0.5, 0, 0.5], ["O", "4e", 0.1656, 0.227, 0.4609], ["O", "4e", 0.2308, 0.7076, 0.4598], ["O", "4e", 0.3159, 0.017, 0.2396]], "relaxed_in": "r²SCAN", "starting_structure": "a guess, made by putting other elements into another crystal's structure, with its cell estimated from like compounds, by learned potentials and a fit to DFT's volumes"}, "ground_state": {"method": "r²SCAN", "program": "dft", "energy_above_hull_meV_per_atom": 20, "magnetic_order": "ferromagnetic"}, "notes_on_the_results": {"notes": ["In 10²¹ V/m², Vzz comes out as +1.18 (asymmetry 0.84) at Pd. That isn't given as a value, since it's what is left of large parts that cancel, on which our codes have disagreed.", "In 10²¹ V/m², Vzz comes out as −5.18 (asymmetry 0.28) at Cm. That isn't given as a value, since the f shell may be partly filled, and this calculation can't be relied on for which of its orbitals are filled.", "By Löwdin's projections, O1's p orbital along the axis of Vzz holds 1.44 electrons, and the two across it 1.73 each on average; O2's p orbital along the axis of Vzz holds 1.44 electrons, and the two across it 1.73 each on average; O3's p orbital along the axis of Vzz holds 1.43 electrons, and the two across it 1.72 each on average. These counts move charge from anions to cations, so they compare only between sites with like neighbours, and to about 0.03 electron. In our tests such counts followed large changes of a gradient, but not always those of about 10%.", "At Sr, a coarser mesh of k-points may change the gradient by up to a quarter, or by 0.04 × 10²¹ V/m² where it is small.", "Where the asymmetry is near 1, Vzz's sign and axis say little."]}, "run_times": {"this_property": ["r²SCAN single point with electric field gradients, 2 runs (20 atoms, spin-polarised): 3.7 min (672 k-points) and 5.3 min (350 k-points) on 16 vCPUs (Intel Xeon).", "r²SCAN single point (20 atoms, 360 k-points, spin-polarised): 3.4 min on 16 vCPUs (Intel Xeon).", "Together these used 3.3 vCPU-hours."]}}